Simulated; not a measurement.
{"formula": "NdYb3S6", "space_group": "P2_1/m", "property": "lattice thermal conductivity", "of": {"temperature_K": 300}, "method": {"name": "the phonons' Boltzmann equation with three-phonon, four-phonon and isotope scattering but none by electrons or spins, and wave-like tunnelling between branches, on forces from r²SCAN+rVV10", "program": "Our DFT code, phono3py 4.13 and FourPhonon 1.3, with our own scripts for the force constants", "known_error": "In our test on six metals, against the lattice's part in published calculations that have the electrons' scattering, three came within 15% and three were about 2 to 4 times too high, and four carbides and nitrides that we checked for their high values were 4 to 9 times too high."}, "notes": ["The crystal is taken as perfectly ordered, and any mixing of its elements on one kind of site, as in a solid solution, would usually lower the conductivity, and greatly if their masses differ widely.", "The conductivity is a mean over directions, for the perfect lattice as it is at 0 K, whether or not that survives to this temperature.", "The force constants were fitted to the forces in 70 randomly displaced supercells, without the long-range forces of Born charges, which need a gap.", "The forces are those of the antiferromagnetic state that was calculated, at 0 K. Heat that the spins carry is left out, and so is their scattering of phonons. That scattering would lower the lattice's part, above all where the spins are disordered.", "The strongest bonds set the cubic forces' share, which says little of a loosely held atom.", "The carriers' medians are weighted by the heat that each mode carries, and that of the free path needn't be the product of the other two. These medians follow whichever modes still carry the heat, so more scattering can raise them.", "The carriers' speed along a direction is only its part that way, and the figures that name no direction are of the mean.", "Branches are counted from the lowest at each wavevector.", "The phonons' mesh has 325 wavevectors, and a listed mode's share of the heat is that of all its equivalent wavevectors together. The modes nearest Γ also stand for the longer waves that the mesh misses, so their shares, and those of the lowest frequencies, depend on the mesh.", "Tunnelling between branches is in the conductivity, and is left out of the shares of the heat and of the medians.", "The 4f levels of Nd, which scatter phonons and hold heat in a real crystal, are left out.", "An element's sites are numbered in the order in which the structure lists them.", "The heat capacity and the diffusivity too are the vibrations' alone.", "The supercells' electrons are smeared by 0.2 eV, which weakens any anomaly that comes from the Fermi surface.", "Wavevectors q are in the reciprocal axes of the conventional cell.", "Our tests of these vibrations against measurement had no crystal with a partly filled 4f shell in the core.", "The values leave out spin–orbit coupling.", "The remaining notes are on the crystal's structure and ground state.", "Nd is calculated as trivalent, with its 4f electrons held in the core, so their moment and levels are left out. Its PAW file is pslibrary's, regenerated with an added f projector that was set by agreement with VASP.", "r²SCAN binds trivalent Yb too weakly, by about 0.6 eV for each Yb atom beyond its usual error, and divalent YbCl₂ by 0.4, in our tests against measurement. It also puts Yb's filled 4f levels too high, which narrows the gap of a compound of divalent Yb or closes it.", "r²SCAN+rVV10 can give a metal moments that are too large, or that the real one lacks, and can choose the wrong order."], "caution": "Some of these results are doubtful; see the notes after them.", "values": {"conductivity_W_per_m_K": 3.4, "conductivity_by_axis_W_per_m_K": {"a": 3.2, "b": 4.8, "c": 2.2}, "principal_conductivities_W_per_m_K": [2.2, 3.3, 4.8], "isotopically_pure_conductivity_W_per_m_K": 3.4, "conductivity_in_100_nm_grains_W_per_m_K": 2.3, "conductivity_by_axis_within_one_100_nm_grain_W_per_m_K": {"a": 2.0, "b": 3.5, "c": 1.4}, "frequency_below_which_heat_is_carried_in_100_nm_grains_cm-1": {"50%": 56, "90%": 105}, "percent_of_heat_by_the_lowest_three_branches_in_100_nm_grains": 45, "lattice_thermal_diffusivity_mm2_per_s": 2.0, "isochoric_heat_capacity_MJ_per_m3_K": 1.7, "heat_carriers": {"median_free_path_nm": 35, "median_speed_km_per_s": 1.9, "median_lifetime_ps": 18, "percent_of_heat_capacity_that_carries_half_the_heat": 1.1}, "heat_carriers_along_the_best_direction": {"median_speed_km_per_s": 1.4, "median_lifetime_ps": 13, "percent_of_heat_capacity_that_carries_half_the_heat": 1.9}, "heat_carriers_along_the_worst_direction": {"median_speed_km_per_s": 1.4, "median_lifetime_ps": 24, "percent_of_heat_capacity_that_carries_half_the_heat": 0.34}, "frequency_below_which_heat_is_carried_cm-1": {"50%": 43, "90%": 95}, "percent_of_heat_by_frequency_cm-1": {"0 to 20": 11, "20 to 40": 35, "40 to 60": 23, "60 to 80": 14, "80 to 100": 9, "100 to 120": 3, "over 120": 5}, "percent_of_heat_by_branch": {"1": 18, "2": 19, "3": 21, "4": 4, "5": 3, "6": 4, "7 to 60": 30}, "modes_that_carry_the_most_heat": [{"branch": 3, "at": "q = (0, 1/13, 0)", "equivalent_wavevectors": 2, "frequency_cm-1": 29, "speed_km_per_s": 4.3, "lifetime_ps": 59, "percent_of_heat": 3.6}, {"branch": 3, "at": "q = (1/5, 0, 0)", "equivalent_wavevectors": 2, "frequency_cm-1": 29, "speed_km_per_s": 4.5, "lifetime_ps": 53, "percent_of_heat": 3.4}, {"branch": 1, "at": "q = (1/5, 0, 0)", "equivalent_wavevectors": 2, "frequency_cm-1": 13, "speed_km_per_s": 2.1, "lifetime_ps": 170, "percent_of_heat": 2.4}, {"branch": 3, "at": "q = (1/5, 1/13, 0)", "equivalent_wavevectors": 4, "frequency_cm-1": 39, "speed_km_per_s": 4.0, "lifetime_ps": 26, "percent_of_heat": 2.3}, {"branch": 3, "at": "q = (1/5, 1/13, −1/5)", "equivalent_wavevectors": 4, "frequency_cm-1": 41, "speed_km_per_s": 3.9, "lifetime_ps": 22, "percent_of_heat": 1.8}, {"branch": 3, "at": "q = (0, 1/13, 1/5)", "equivalent_wavevectors": 4, "frequency_cm-1": 37, "speed_km_per_s": 3.7, "lifetime_ps": 24, "percent_of_heat": 1.8}, {"branch": 3, "at": "q = (0, 0, 1/5)", "equivalent_wavevectors": 2, "frequency_cm-1": 28, "speed_km_per_s": 4.1, "lifetime_ps": 33, "percent_of_heat": 1.8}, {"branch": 3, "at": "q = (1/5, 0, −1/5)", "equivalent_wavevectors": 2, "frequency_cm-1": 33, "speed_km_per_s": 4.3, "lifetime_ps": 28, "percent_of_heat": 1.7}], "heat_capacity_weighted_anharmonic_linewidth_percent_of_frequency": 1.3, "cubic_forces_at_classical_thermal_displacements_percent_of_harmonic": 20, "four_phonon_percent_of_heat_carrying_phonons_scattering": 6, "tunnelling_percent_of_conductivity": 4}, "structure": {"cell": {"a": 11.199, "b": 3.951, "c": 10.828, "beta": 108.45}, "sites": [["Nd", "2e", 0.1985, 0.25, 0.0526], ["Yb", "2e", 0.0015, 0.25, 0.685], ["Yb", "2e", 0.3339, 0.25, 0.4457], ["Yb", "2e", 0.5854, 0.25, 0.1615], ["S", "2e", 0.1079, 0.25, 0.4752], ["S", "2e", 0.2528, 0.25, 0.8025], ["S", "2e", 0.5544, 0.25, 0.393], ["S", "2e", 0.595, 0.25, 0.9173], ["S", "2e", 0.7704, 0.25, 0.7326], ["S", "2e", 0.9607, 0.25, 0.1158]], "relaxed_in": "r²SCAN+rVV10", "starting_structure": "a calculated one from the Materials Project"}, "ground_state": {"method": "r²SCAN+rVV10", "program": "our DFT code", "energy_above_hull_meV_per_atom": 53, "magnetic_order_without_the_4f_moments_of_Nd": "antiferromagnetic"}, "notes_on_the_results": {"notes": ["Its phonons live so long that scattering by electrons, which is left out, may well dominate. So the conductivity may be several times too high, and fall too fast with temperature.", "The direction of the lowest principal value lies 4° from the normal to a and b.", "In r²SCAN+rVV10 the crystal has no gap, or one of under 0.1 eV. Heat that electrons carry, which is most of a good metal's, is left out, and so is their scattering of phonons. In our test, InAs, InSb and black phosphorus, whose calculated gaps are under 0.1 eV, came within 13% of their measured conductivities. Cu, TiC and θ-TaN came within 15% of the lattice's part in published calculations that have that scattering, but W was 4 times as high. Al was about 2 to 3.5 times as high as published even without it. TiN, HfN, TaC and NbC, which were checked for their high values, were 4 to 9 times as high as published lattice parts.", "The conductivity would be 6% higher without four-phonon scattering, and 2% lower in the relaxation-time approximation.", "Our own correction for the longest sound waves, which phono3py's mesh samples poorly, gives 13% of the conductivity.", "The grains' walls are taken to scatter every phonon. The conductivity in grains includes 0.15 W/(m K) of tunnelling, which was calculated again with the walls' scattering added to the modes' widths. The values by axis within one grain include tunnelling.", "Tunnelling isn't calculated again for the mean values without four-phonon scattering and with one isotope of each element, but is held at 0.15 W/(m K).", "By the fitted force constants, the lowest optical mode at Γ is 44 cm⁻¹, moving the atoms mostly along b, with 79% of its kinetic energy on Yb (45% on Yb3 and 24% on Yb1) and 19% on S; and the lowest mode of the waves that double the cell, at q = (0, 0, 1/2), is 27 cm⁻¹, moving the atoms mostly along b, with 57% of its kinetic energy on Yb (46% on Yb3), 22% on S and 21% on Nd. Under 40 cm⁻¹ the fit can be off by tens of cm⁻¹, and can hide a weak instability. A mode can be low because its atoms are heavy, so these shares needn't show which atom is held most loosely.", "The fitted force constants give no imaginary phonon.", "Its harmonic spectrum, by frozen waves, isn't settled, since with the k-points and the smearing of the runs for the forces, and no atom moved, a moment ended 1.5 μB from its value in the relaxed crystal. So its stability isn't known, and the same may have spoilt the numbers here.", "The remaining notes are on the crystal's structure and ground state.", "The crystal's relaxation moved far from the starting structure.", "With an open 4f shell on Yb, the crystal may really have a gap: in our tests r²SCAN left none in NaYbS₂, to which HSE06 gave 2.2 eV."]}, "run_times": {"this_property": ["Drawing of randomly displaced supercells: 2 s on 4 vCPUs (AMD EPYC).", "Our DFT code, r²SCAN+rVV10 single point, 73 runs (spin-polarised): from 1.9 min (60 atoms, 12 k-points) to 29 min (100 atoms, 18 k-points) on 16 vCPUs, summing to 8.4 h.", "Our DFT code, r²SCAN+rVV10 single point (100 atoms, 24 k-points, spin-polarised): 13 min on 32 vCPUs (AMD EPYC).", "phono3py and FourPhonon, phonon Boltzmann transport with three-phonon scattering and randomly sampled four-phonon processes, after a fit of force constants to given forces (20 atoms, 325 three-phonon q-points): 10 min on 16 vCPUs (AMD EPYC).", "Together these used 144 vCPU-hours."]}}